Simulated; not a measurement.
{"formula": "RbAcCuO3", "space_group": "C2/m", "property": "Bader charges", "method": {"name": "r²SCAN+U (U = 3 eV on Cu), with Bader's analysis of the density", "program": "our DFT code", "known_error": "In our tests on over 100 crystals, our DFT code's and VASP's mean charges of an element differed by 0.01 e in the median, and by about 0.3 e at most, in perchlorates, where our DFT code's match a calculation with all the electrons."}, "notes": ["Sites are numbered by element in the order of the structure's list, and are given only where an element's atoms differ by 0.05 e or more.", "A Bader charge is not an oxidation state: in a salt it's usually smaller, and in an alloy it also counts how the atoms share the space.", "Our own script averages the atoms' charges, and gives any maximum of the density on a bond between two like atoms of a non-metal or metalloid to those atoms.", "The values leave out spin–orbit coupling.", "The remaining notes are on the crystal's structure and ground state.", "In our tests on ten oxides and oxychlorides of divalent Cu, the gap in r²SCAN with a U missed measured ones by 0.4 eV on average, and was from 1.0 too narrow to 0.4 too wide.", "r²SCAN+U can choose the wrong magnetic order, or give one to a crystal that really has none."], "structure": {"cell": {"a": 13.683, "b": 4.054, "c": 7.779, "beta": 106.2}, "sites": [["Rb", "4i", 0.138, 0, 0.0634], ["Cu", "4i", 0.4917, 0, 0.7128], ["Ac", "4i", 0.1506, 0, 0.5863], ["O", "4i", 0.0082, 0, 0.3015], ["O", "4i", 0.3429, 0, 0.6302], ["O", "4i", 0.3614, 0, 0.223]], "relaxed_in": "r²SCAN+U (U = 3 eV on Cu)", "starting_structure": "a calculated one from the Alexandria database"}, "values": {"mean_charges_e": {"Rb": 0.82, "Cu": 0.96, "Ac": 2.21, "O": -1.33}, "charges_of_unlike_sites_e": {"O1": -1.27, "O2": -1.37, "O3": -1.35}, "mean_basin_volumes_Å3": {"Rb": 25.2, "Cu": 13.0, "Ac": 21.5, "O": 14.6}}, "ground_state": {"method": "r²SCAN+U", "program": "our DFT code", "energy_above_hull_meV_per_atom": 10, "magnetic_order": "antiferromagnetic"}, "run_times": {"this_property": ["Our DFT code, r²SCAN+U single point with Bader charges (24 atoms, 96 k-points, spin-polarised): 2.2 min on 16 vCPUs (Intel Xeon)."]}}